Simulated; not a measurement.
{"what": "the Hf 4f XPS line, atom by atom", "series": ["the Hf 4f line in this stack, by the atom's bonds and depth, with typical atoms of the commonest and the most unlike bondings"], "stack": "HfO₂/SiO₂ on Si(110)", "model": "The clean cell has 290 atoms and is 10.9 × 11.5 Å in the plane. It repeats 15 Å of Si, 5 Å of amorphous SiO₂, 10 Å of amorphous HfO₂ and 5 Å of amorphous SiO₂, with no vacuum. The cell is a periodic stack of 15 Å of Si(110), at its own r²SCAN lattice in the plane, and 10 Å of amorphous HfO₂, of about 8.9 g/cm³, with 5 Å of amorphous SiO₂ between them on each side. The channel's two faces have 20 Si–O and 4 Si–H bonds. The film has just enough oxygen to close every shell. The learned potentials NEP89 and PET-MAD melted the film and cooled it over about 160 ps, with restraints that kept the faces' chosen bonds, the layers and a small dipole, and kept it from crystallising. It was chosen from several such quenches for a clean gap and a weak field in the channel, in r²SCAN. r²SCAN made and undid 24 defects in it, to let it settle, and relaxed its atoms and its period. A real interface has many local structures, and this is only one model.", "method": "XPS binding energies by ΔSCF in VASP 6.6.1, with plane waves to 420 eV and PAW potentials, in the screened hybrid HSE06, the meta-GGA r²SCAN and the GGA PBEsol, each self-consistent. A binding energy is the total energy with one core electron taken from one atom, less the ground state's, with the atoms held. The valence electrons relax about the hole. The hole is spherical and has no spin, and the other core electrons are frozen, so there are no multiplets, spin–orbit splittings, satellites or widths. The structures were relaxed beforehand in our DFT code's HSE06. The runs have the one k-point (¼, ¼, ¼). The electron leaves the cell, and the hole's periodic images are removed by this study's own solution of Komsa and Pasquarello's model, with the layers' calculated optical permittivities. That leaves a lone hole at its nearest interface, with the thick layer on each side going on for ever, and with any layer of under 8.5 Å between them as it is. No layer has free carriers. The PAW files are H, Hf_sv_GW, O and Si_GW. VASP's warning from BRMIX comes once, as a charged cell's run starts from neutral atoms' densities, and is harmless there. Where mixing didn't settle, a run went on by direct minimisation, and any error from FEXCP is that first try's.", "known_errors": "Against measurements, this study's HSE06 values (r²SCAN's at metals) were off on average by 0.32 eV (28.4%) in 55 shifts of atoms at interfaces or defects (with the right sign in 50 of the 51 of 0.3 eV or more), 0.33 eV (12.1%) in 16 shifts between layers (with the right sign in 16 of the 16 of 0.3 eV or more) and 0.42 eV (42% of a typical shift of 1 eV) in 38 lines counted from another element's or from a metal's Fermi level. Our marks are 25% with nine right signs in ten for each of the first two groups, and 0.5 eV for the third. By those, the first misses. Without GeO₂'s values, whose miss led us to change Ge's PAW file, the first group was 0.29 eV (26.6%) off, and the first misses. 49 more measured values have no calculated one. A measured peak's assignment to a bonding is itself often inferred, and some were measured on another shell, as Ga's and Ge's 3d. As a test of the frozen core, HSE06's shifts between gas molecules were set against all-electron ΔSCF in PySCF: Hf 4f was, on average over 3 shifts, 0.29 eV (21%) too large. In r²SCAN, a cell of twice the area moved six shifts in three clean stacks by up to 0.04 eV (4% of a shift of 1 eV), and a 4 × 4 mesh of k-points by up to 0.01. A shift between two layers includes this model's interface dipole. Its error can only be judged from the band offsets, which have the functional's own error too. In our DFT code's HSE06 its barrier for holes from Si into amorphous SiO₂, as a mean over its interfaces, is 0.91 eV (20%) under the median of 4 laboratories' measurements. In our DFT code's HSE06 its barrier for holes from amorphous HfO₂ into amorphous SiO₂, as a mean over its interfaces, is 0.26 eV (25%) under the median of 2 laboratories' measurements.", "notes": ["A hole and its periodic images can pull an empty level under the filled ones, and the lowest state then has electrons in that level, which sudden photoemission need not put there. Where that happened or was likely, or the run didn't settle, the value is instead that of the state which direct minimisation reaches from the ground state's orbitals, with no empty bands, of which VASP warns. That is so in HSE06, r²SCAN and PBEsol for Hf260, Hf265, Hf255, Hf253, Hf258, Hf268 and Hf198.", "No value is given where a run didn't converge or gave no result. That is so in HSE06, r²SCAN and PBEsol for Hf227."], "conventions": "A shift is positive where the binding energy is higher, and counts from a layer's mean line in the clean stack: Hf 4f from that of the amorphous HfO₂. A mean line is that of the layer's regular inner atoms, with their mean initial state and the mean screening of up to three of them. A shift's initial-state part is that of the core's Kohn–Sham level in the ground state, and its final-state part is the rest, which comes from how the hole is screened. Each binding energy is calculated as a difference from the same line in a gas. A shift uses no measured value. The valence edge of Si is its bulk's, at the layer's middle in the clean stack, in each functional's own bands, and a crystal's includes spin–orbit coupling. Its distance from this cell's last filled level is our DFT code's, with r²SCAN's for PBEsol. A measurement from the Fermi level is higher by that level's height over the edge. An IAO charge is an atom's charge in our DFT code's intrinsic atomic orbitals, in HSE06, without the hole. Atoms keep their numbers in the clean stack. A depth counts from the plane that divides two layers, which an interface's own atoms can lie on either side of. Interface 1 is the upper (110) face of Si under SiO₂. Interface 2 is the first interface of SiO₂ with HfO₂. Interface 3 is the second interface of SiO₂ with HfO₂. Interface 4 is the lower (110) face of Si under SiO₂.", "mean_lines": [{"line": "Hf 4f", "layer": "amorphous HfO₂", "inner_atoms": 14, "of_which_a_hole_counts_in_the_mean": 3, "shift_eV": "the zero", "Hf 4f binding energy from the valence edge of Si, less that of gaseous HfF₄ from the vacuum, eV": {"HSE06": -8.82, "r²SCAN": -8.5, "PBEsol": -8.36}, "standard_deviation_of_their_initial_state_shifts_in_PBEsol_eV": 0.22, "slope_of_the_layer's_initial_state_shifts_along_z_in_PBEsol_eV_per_nm": -0.18, "part of the line that is screening by the other layers, in the continuum model, eV": 0.01}], "atoms_with_a_hole": [{"atom": "Hf227", "place": "0.4 Å into the amorphous SiO₂ from interface 2", "bonds_angstrom": {"O176": 1.94, "O169": 2.021, "O122": 2.129, "O140": 2.136, "O172": 2.206, "O153": 2.212}, "iao_charge": 1.65}, {"atom": "Hf253", "place": "2.3 Å into the amorphous HfO₂ from interface 2", "bonds_angstrom": {"O213": 1.909, "O126": 2.012, "O220": 2.046, "O256": 2.137, "O243": 2.167}, "iao_charge": 1.61, "Hf 4f shift, eV": {"HSE06": 0.19, "r²SCAN": 0.17, "PBEsol": 0.16}, "parts_of_PBEsol's_shift_eV": {"initial_state": 0.07, "final_state": 0.09}}, {"atom": "Hf265", "place": "4.1 Å into the amorphous HfO₂ from interface 2", "bonds_angstrom": {"O127": 2.028, "O135": 2.039, "O287": 2.071, "O123": 2.122, "O220": 2.146, "O183": 2.491, "O256": 2.512}, "iao_charge": 1.57, "Hf 4f shift, eV": {"HSE06": 0.01, "r²SCAN": 0.01, "PBEsol": 0.01}, "parts_of_PBEsol's_shift_eV": {"initial_state": 0.04, "final_state": -0.03}}, {"atom": "Hf260", "place": "5.0 Å into the amorphous HfO₂ from interface 2", "bonds_angstrom": {"O270": 2.008, "O211": 2.068, "O262": 2.082, "O171": 2.138, "O160": 2.152, "O144": 2.201}, "iao_charge": 1.56, "Hf 4f shift, eV": {"HSE06": 0.19, "r²SCAN": 0.16, "PBEsol": 0.14}, "parts_of_PBEsol's_shift_eV": {"initial_state": 0.19, "final_state": -0.05}}, {"atom": "Hf255", "place": "4.0 Å into the amorphous HfO₂ from interface 3", "bonds_angstrom": {"O221": 1.88, "O244": 2.003, "O248": 2.086, "O187": 2.092, "O157": 2.102}, "iao_charge": 1.52, "Hf 4f shift, eV": {"HSE06": -0.39, "r²SCAN": -0.37, "PBEsol": -0.33}, "parts_of_PBEsol's_shift_eV": {"initial_state": -0.42, "final_state": 0.09}}, {"atom": "Hf258", "place": "1.8 Å into the amorphous HfO₂ from interface 3", "bonds_angstrom": {"O162": 1.912, "O157": 2.064, "O191": 2.1, "O158": 2.108, "O279": 2.157}, "iao_charge": 1.69, "Hf 4f shift, eV": {"HSE06": 0.81, "r²SCAN": 0.77, "PBEsol": 0.76}, "parts_of_PBEsol's_shift_eV": {"initial_state": 0.62, "final_state": 0.14}}, {"atom": "Hf268", "place": "1.4 Å into the amorphous HfO₂ from interface 3", "bonds_angstrom": {"O130": 1.959, "O222": 2.082, "O236": 2.083, "O181": 2.109, "O128": 2.148, "O233": 2.172}, "iao_charge": 1.58, "Hf 4f shift, eV": {"HSE06": 0.03, "r²SCAN": 0.06, "PBEsol": 0.07}, "parts_of_PBEsol's_shift_eV": {"initial_state": -0.05, "final_state": 0.12}}, {"atom": "Hf198", "place": "0.5 Å into the amorphous SiO₂ from interface 3", "bonds_angstrom": {"O245": 1.935, "O139": 1.948, "O273": 2.018, "O257": 2.035, "O156": 2.125}, "iao_charge": 1.66, "Hf 4f shift, eV": {"HSE06": -0.1, "r²SCAN": -0.08, "PBEsol": -0.04}, "parts_of_PBEsol's_shift_eV": {"initial_state": -0.4, "final_state": 0.36}}], "agreement_of_the_functionals_on_those_shifts": {"margin": 0.1, "all methods": {"on_each_atom's_sign": {"agree": 4, "disagree": 0, "too_close_to_tell": 3}, "on_each_pair's_order": {"agree": 16, "disagree": 0, "too_close_to_tell": 5}}, "r²SCAN against HSE06": {"on_each_atom's_sign": {"agree": 4, "disagree": 0, "too_close_to_tell": 3}, "on_each_pair's_order": {"agree": 17, "disagree": 0, "too_close_to_tell": 4}, "mean_difference": -0.00286, "mean_absolute_difference_as_percent_of_the_mean_size": 9.3, "mean_absolute_difference_in_changes_between_atoms_as_percent_of_their_mean_size": 8.0}, "PBEsol against HSE06": {"on_each_atom's_sign": {"agree": 4, "disagree": 0, "too_close_to_tell": 3}, "on_each_pair's_order": {"agree": 16, "disagree": 0, "too_close_to_tell": 5}, "mean_difference": 0.00429, "mean_absolute_difference_as_percent_of_the_mean_size": 16.9, "mean_absolute_difference_in_changes_between_atoms_as_percent_of_their_mean_size": 14.2}}, "PBEsol's initial-state shifts of all the Hf atoms, with no hole": [{"layer": "amorphous HfO₂", "bonded_to": "five O", "atoms": 6, "mean_eV": -0.04, "range_eV": [-0.42, 0.62]}, {"layer": "amorphous HfO₂", "bonded_to": "six O", "atoms": 21, "mean_eV": 0.12, "range_eV": [-0.4, 0.58]}, {"layer": "amorphous HfO₂", "bonded_to": "seven O", "atoms": 7, "mean_eV": 0.15, "range_eV": [-0.12, 0.58]}], "median minutes for one hole on 32 CPUs, with each functional starting from the last one's orbitals": {"PBEsol": 3.3, "r²SCAN": 8.0, "HSE06": 217.8}, "run_times": ["single points of the ground state in VASP, in PBEsol, then r²SCAN, then HSE06 (290 atoms): 6,382 s on 32 vCPUs (AMD EPYC).", "single points with a core hole and no empty bands in VASP, from PBEsol's ground state, in PBEsol, then r²SCAN, then HSE06, 7 runs (290 atoms): 10,421 to 21,043 s each on 32 vCPUs (AMD EPYC, Intel Xeon).", "single points with a core hole and no empty bands in VASP, from PBEsol's ground state, in PBEsol, then r²SCAN, 2 runs (290 atoms): 1,884 to 3,234 s each on 32 vCPUs (AMD EPYC, Intel Xeon)."]}